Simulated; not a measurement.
{"formula": "Tl2VBr2Cl4", "space_group": "C2/m", "property": "lattice thermal conductivity", "of": {"temperature_K": 300}, "method": {"name": "the phonons' Boltzmann equation with three-phonon, four-phonon and isotope scattering but none by spins, and wave-like tunnelling between branches, on forces from r²SCAN+U+rVV10", "program": "The DFT code, phono3py 4.13 and FourPhonon 1.3, with our own scripts for the force constants", "known_error": "In our tests near 300 K, some in PBEsol, crystals that were too anharmonic for this method or had imaginary modes came out at 0.3 to 4 times the measured value."}, "notes": ["Br and Cl are ordered here on sites with like surroundings, over which a real sample may mix them at random. The conductivity is the ordered model's. Scattering by disorder is left out, so the disordered alloy's may be several times lower, above all where it mixes unlike masses.", "The forces are those of the antiferromagnetic state that was calculated, at 0 K. Heat that the spins carry is left out, and so is their scattering of phonons. That scattering would lower the lattice's part, above all where the spins are disordered. In our test at 300 K, MnF₂, MnO and MnTe, and NiO and Fe₂O₃ with a U, came out at 0.7 to 1.4 times their measured conductivities, but Cr₂O₃ at 3.4 times.", "An element's sites are numbered in the order in which the structure lists them.", "Wavevectors q are in the reciprocal axes of the conventional cell. After ≡ comes the shortest equivalent one.", "The vibrations are calculated without spin–orbit coupling, which can shift them with such heavy atoms.", "The remaining notes are on the crystal's structure and ground state.", "In our tests on five chlorides and bromides, the gap in r²SCAN with a U was up to 1.5 eV too narrow.", "r²SCAN+U+rVV10 can choose the wrong magnetic order, or give one to a crystal that really has none.", "A U can give moments to a compound with one d electron that really has none, as it does the metal SrVO₃, and VO₂, whose ions really pair.", "With a U, an order of the d orbitals can distort a crystal far more than it really does."], "caution": "Some of these results are doubtful; see the notes after them.", "structure": {"cell": {"a": 9.549, "b": 10.354, "c": 6.787, "beta": 134.57}, "sites": [["Tl", "4g", 0, 0.2477, 0], ["V", "2c", 0, 0, 0.5], ["Br", "4h", 0, 0.243, 0.5], ["Cl", "4i", 0.2025, 0, 0.4296], ["Cl", "4i", 0.2682, 0, 0.9713]], "relaxed_in": "r²SCAN+U+rVV10 (U = 1 eV on V)", "starting_structure": "a calculated one, made by putting other elements into a structure from the Materials Project or the Crystallography Open Database and relaxing it with the learned potential PET-OMat"}, "values": {"conductivity_W_per_m_K": null}, "ground_state": {"method": "r²SCAN+U+rVV10", "program": "dft", "energy_above_hull_meV_per_atom": 25, "magnetic_order": "antiferromagnetic"}, "notes_on_the_results": {"notes": ["Those differ slightly, which adds to the error of any difference between the runs, and can by itself fail a check.", "The conductivity isn't settled, since at 300 K the calculated widths of its phonons are on average 13.3% of their frequencies, and we trust this perturbation theory only up to 8%. Without four-phonon scattering, whose calculated rates are unsure once they are so high, the mean width would be 8.5%. The fitted force constants give no imaginary phonon.", "The solution itself came to 0.30 W/(m K), as a mean over directions. That and the figures below may be far off, and count as no values. In our tests, crystals that were too anharmonic mostly came out at 0.4 to 0.9 times their measured conductivities, but CuI at 4 times. The force constants were fitted to the forces in 78 randomly displaced supercells, with Born charges found by perturbation theory with PBEsol+U, on the crystal as relaxed in that, with a U of 2.4 eV on V.", "By direction, the solution came to 0.33 W/(m K) along a, 0.22 along b and 0.34 along c.", "The heat capacity is 1.49 MJ/(m³ K). In displacements as large as classical thermal motion's, the cubic forces are 21% of the harmonic ones. The strongest bonds set that figure, which says little of a loosely held atom. Over all the modes, most of which carry little heat, the phonons' widths are on average 13.3% of their frequencies, and would be 8.5% without four-phonon scattering. Four-phonon collisions make 38% of the scattering of those that carry the heat.", "Half of the heat is carried by phonons below 21 cm⁻¹, and nine tenths below 258, in a spectrum that reaches 369 and whose widest gap runs from 186 to 210. Half is carried by free paths of over 2.4 nm, in modes that hold 1.4% of the heat capacity. Half is carried by phonons that are faster than 1.1 km/s, and half by those that live longer than 2.1 ps. These medians follow whichever modes still carry the heat, so more scattering can raise them.", "By frequency, in steps of 50 cm⁻¹ from zero, the shares of the heat are 66, 11, 1, 4, 4, 6 and 4%, with 3% above 350. By branch, counted from the lowest at each wavevector, the first 6 carry 19, 22, 18, 1, 2 and 4%, and the other 21 together 34%.", "These are the 8 modes with the largest shares of the heat on this mesh of 1,078 wavevectors, each with its number of equivalent wavevectors, its frequency, speed and lifetime, and their joint share: branch 3 at q = (1/7, 0, −1/11), ×2, 13 cm⁻¹, 2.7 km/s, 13 ps, 3.1%; branch 3 at q = (0, 0, 1/11), ×2, 15 cm⁻¹, 2.3 km/s, 15 ps, 3.0%; branch 2 at q = (1/7, 0, −1/11), ×2, 7 cm⁻¹, 2.2 km/s, 19 ps, 2.8%; branch 3 at q = (1/7, 1/7, −1/11), ×4, 16 cm⁻¹, 2.2 km/s, 7.5 ps, 1.9%; branch 2 at q = (0, 1/7, 0), ×2, 6 cm⁻¹, 1.2 km/s, 39 ps, 1.7%; branch 3 at q = (0, 1/7, 1/11), ×4, 17 cm⁻¹, 1.9 km/s, 8.0 ps, 1.6%; branch 3 at q = (1/7, 0, 0), ×2, 18 cm⁻¹, 2.5 km/s, 7.1 ps, 1.5%; branch 3 at q = (1/7, 1/7, 0), ×4, 20 cm⁻¹, 2.0 km/s, 5.8 ps, 1.3%. The modes nearest Γ also stand for the longer waves that the mesh misses, so their shares, and those of the lowest frequencies, depend on the mesh. The four-phonon rates are sampled at random, so the lifetime and share of a mode that is scattered mostly that way can be far off.", "It would be 47% higher without four-phonon scattering, 1% higher with one isotope of each element, and 1% lower by relaxation times, which treat every collision as resisting the flow. Tunnelling between modes gives 40% of it, or 0.12 W/(m K), which is left out of the shares of the heat above. Our own correction for the longest sound waves, which phono3py's mesh samples poorly, gives 7% of the conductivity. In grains of 100 nm, whose walls scatter every phonon, it is 0.28 W/(m K), or 93% as much. That includes 0.12 W/(m K) of tunnelling, which was calculated again with the walls' scattering added to the modes' widths. Of the heat in those grains, tunnelling aside, half is carried below 24 cm⁻¹ and nine tenths below 260, and the lowest three branches carry 55%. With tunnelling, the conductivity within such a grain is 0.31 W/(m K) along a, 0.21 along b and 0.33 along c. Tunnelling isn't calculated again for the mean values without four-phonon scattering and with one isotope of each element, but is held at 0.12 W/(m K).", "By the fitted force constants, the lowest optical mode at Γ is 28 cm⁻¹, with 71% of its kinetic energy on Tl and 23% on Br; and the lowest mode of the waves that double the cell, at the zone-boundary point q = (1, 0, 0) ≡ (0, 1, 0), is 7 cm⁻¹, with 59% of its kinetic energy on Cl (30% on Cl1 and 29% on Cl2) and 41% on Tl. Under 40 cm⁻¹ the fit can be off by tens of cm⁻¹, and can hide a weak instability. A mode can be low because its atoms are heavy, so these shares needn't show which atom is held most loosely.", "At 300 K its phonons are strongly damped. Heat then also shifts their frequencies, which is left out, and can change the value by a third or more.", "In its harmonic spectrum, by frozen waves, a mode at Γ or on the zone's boundary is too soft, beside the calculation's noise, to be sure of its frequency or that it's real.", "The remaining notes are on the crystal's structure and ground state.", "The crystal's relaxation began in space group Fmmm with 9 atoms in the primitive cell, and didn't keep that symmetry."]}, "run_times": {"this_property": ["Drawing of randomly displaced supercells: 1 s on 4 vCPUs (Intel Xeon).", "r²SCAN+U+rVV10 single point, 74 runs (spin-polarised): from 98 s (72 atoms, 4 k-points) to 27 min (90 atoms, 2×2×2 k-mesh) on 16 vCPUs, summing to 8.2 h.", "r²SCAN+U+rVV10 single point, with its SCF unconverged, 6 runs (spin-polarised): from 19 min (72 atoms, 4 k-points) to 1.8 h (90 atoms, 12 k-points) on 16 vCPUs (Intel Xeon), summing to 4.2 h.", "r²SCAN+U+rVV10 single point, 6 runs (spin-polarised): from 26 min (72 atoms, 4 k-points) to 2.4 h (90 atoms, 12 k-points) on 32 vCPUs (Intel Xeon), summing to 7.5 h.", "r²SCAN+U+rVV10 single point, 2 runs (54 atoms, 6 k-points, spin-polarised): 31 to 43 min each on 16 vCPUs (Intel Xeon).", "PBEsol+U single point, 4 runs (18 atoms, spin-polarised): from 13 s (12 k-points, light settings) to 27 s (24 k-points) on 4 vCPUs, summing to 77 s.", "PBEsol+U single point (18 atoms, 96 k-points, spin-polarised): 19 s on 16 vCPUs (Intel Xeon).", "PBEsol+U search for the lowest filling of the orbitals, 2 runs (18 atoms, 6 k-points, spin-polarised, light settings): 30 s to 2.5 min each on 4 vCPUs (Intel Xeon).", "PBEsol+U relaxation, 2 runs (18 atoms, spin-polarised): 21 s (90 k-points, 2 steps) and 51 s (36 k-points, 10 steps) on 16 vCPUs (Intel Xeon).", "PBEsol+U single point with band energies, 3 runs (18 atoms, 90 k-points, spin-polarised): from 17 s (bands at 10 k-points) to 36 s (bands at 100 k-points) on 16 vCPUs (Intel Xeon), summing to 72 s.", "PBEsol+U DFPT permittivity and Born charges with their ground state (18 atoms, 60 k-points, further k-points of its own for the field's response, spin-polarised): 7.8 min on 16 vCPUs (Intel Xeon).", "phono3py and FourPhonon, phonon Boltzmann transport with three-phonon scattering and randomly sampled four-phonon processes, after a fit of force constants to given forces (9 atoms, 1,078 three-phonon q-points): 4.8 min on 16 vCPUs (AMD EPYC).", "Together these used 461 vCPU-hours."]}}